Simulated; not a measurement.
{"series": "On amorphous HfF₄, BL₃ hands one L to one Hf atom, and leaves with one of the surface's halogen atoms", "what_changes": "the ligand L", "about": "These values are gathered from the members' own records, and the series may have further members that aren't given here. A pair of members is compared in the methods that have both. The methods disagree on it if two put it in opposite orders, each by more than any stated margin, and it's otherwise too close to tell if one is within that margin. Signs are counted likewise. A percentage is null where the mean size is within the margin. Agreement between methods doesn't show that they're right.", "quantities": [{"quantity": "the barrier from the lowest earlier minimum on the surface to the saddle, in eV", "methods_and_checks": ["A model of a step in thermal atomic layer etching. Materials and reagents are varied systematically, so this pair needn't be a known or workable etch. A star marks what is bound to the surface. Each gas is the one written molecule, though some would condense or form dimers, as those of Al and Ga do strongly. Plane-wave PAW DFT on slabs in the DFT code, with no zero-point terms. A learned potential proposed the structures, r²SCAN+rVV10 converged them, and any other method is a single point on those. This sort missed our check against the temperatures at which chlorosilanes begin to exchange Cl for F on fluoride powders, which tests only an order. Over 14 cases, the path's highest point over the free reagent in r²SCAN+rVV10 put 16 of 22 like pairs (73%) in the measured order, where the mark was 75% and chance gives 50%. No other reagent or sort of surface was tested. Si(CH₃)₄, which doesn't react, lay above SiCl₄ on 5 of the 5 fluorides that have both values, where the mark was 5 of 6. No single step's measured barrier was found. RPBE has no dispersion term, so can put a state that dispersion binds, as it does a large adsorbed molecule, far too high. The methods' agreement is therefore also counted without it. A search with twice the effort and another seed led DFT to a highest saddle or a product over 0.1 eV lower in 8 of 28 repeated cases (by up to 1.19 eV), and to another sort of outcome in 3. On bare oxides alone, it found a lower one in 4 of 7. "], "members": [{"member": "Br", "note": "F* + BBr₃ → Br* + BFBr₂. B goes to a terminal F of the same Hf atom. Its own record lists a doubt.", "r²SCAN+rVV10": 0.04, "HSE06-D3(BJ)": 0.03, "rev-vdW-DF2": 0.04, "RPBE": 0.05, "ωB97M-V": 0.02}, {"member": "CH₃", "note": "F* + B(CH₃)₃ → CH₃* + BF(CH₃)₂. B goes to a terminal F of the same Hf atom. In r²SCAN+rVV10 this path's own products lie 0.6 eV above the saddle. Its own record lists a doubt.", "r²SCAN+rVV10": 0.56, "HSE06-D3(BJ)": 0.69, "rev-vdW-DF2": 0.73, "RPBE": 1.15, "ωB97M-V": 0.58}, {"member": "Cl", "note": "F* + BCl₃ → Cl* + BFCl₂. B goes to a terminal F of the same Hf atom. Another pose relaxed to a reacted state, so there may be an easier way. Its own record lists a doubt.", "r²SCAN+rVV10": 0.02, "HSE06-D3(BJ)": 0.02, "rev-vdW-DF2": 0.02, "RPBE": 0.02, "ωB97M-V": 0.01}], "agreement": {"margin": 0.03, "all methods but RPBE": {"on_each_member's_sign": {"agree": 1, "disagree": 0, "too_close_to_tell": 2}, "on_each_pair's_order": {"agree": 2, "disagree": 0, "too_close_to_tell": 1}}, "all methods": {"on_each_member's_sign": {"agree": 1, "disagree": 0, "too_close_to_tell": 2}, "on_each_pair's_order": {"agree": 2, "disagree": 0, "too_close_to_tell": 1}}, "HSE06-D3(BJ) against r²SCAN+rVV10": {"on_each_member's_sign": {"agree": 1, "disagree": 0, "too_close_to_tell": 2}, "on_each_pair's_order": {"agree": 2, "disagree": 0, "too_close_to_tell": 1}, "mean_difference": 0.04, "mean_absolute_difference_as_percent_of_the_mean_size": 22.6, "mean_absolute_difference_in_changes_between_members_as_percent_of_their_mean_size": 25.9}, "rev-vdW-DF2 against r²SCAN+rVV10": {"on_each_member's_sign": {"agree": 2, "disagree": 0, "too_close_to_tell": 1}, "on_each_pair's_order": {"agree": 2, "disagree": 0, "too_close_to_tell": 1}, "mean_difference": 0.0567, "mean_absolute_difference_as_percent_of_the_mean_size": 27.4, "mean_absolute_difference_in_changes_between_members_as_percent_of_their_mean_size": 31.5}, "ωB97M-V against r²SCAN+rVV10": {"on_each_member's_sign": {"agree": 1, "disagree": 0, "too_close_to_tell": 2}, "on_each_pair's_order": {"agree": 2, "disagree": 0, "too_close_to_tell": 1}, "mean_difference": -0.00333, "mean_absolute_difference_as_percent_of_the_mean_size": 8.1, "mean_absolute_difference_in_changes_between_members_as_percent_of_their_mean_size": 7.4}, "RPBE against r²SCAN+rVV10": {"on_each_member's_sign": {"agree": 2, "disagree": 0, "too_close_to_tell": 1}, "on_each_pair's_order": {"agree": 2, "disagree": 0, "too_close_to_tell": 1}, "mean_difference": 0.2, "mean_absolute_difference_as_percent_of_the_mean_size": 96.8, "mean_absolute_difference_in_changes_between_members_as_percent_of_their_mean_size": 109.3}}}, {"quantity": "the largest rise on the whole way from the reactants to the products, any desorption included, in eV", "methods_and_checks": ["A model of a step in thermal atomic layer etching. Materials and reagents are varied systematically, so this pair needn't be a known or workable etch. A star marks what is bound to the surface. Each gas is the one written molecule, though some would condense or form dimers, as those of Al and Ga do strongly. Plane-wave PAW DFT on slabs in the DFT code, with no zero-point terms. A learned potential proposed the structures, r²SCAN+rVV10 converged them, and any other method is a single point on those. This sort missed our check against the temperatures at which chlorosilanes begin to exchange Cl for F on fluoride powders, which tests only an order. Over 14 cases, the path's highest point over the free reagent in r²SCAN+rVV10 put 16 of 22 like pairs (73%) in the measured order, where the mark was 75% and chance gives 50%. No other reagent or sort of surface was tested. Si(CH₃)₄, which doesn't react, lay above SiCl₄ on 5 of the 5 fluorides that have both values, where the mark was 5 of 6. No single step's measured barrier was found. RPBE has no dispersion term, so can put a state that dispersion binds, as it does a large adsorbed molecule, far too high. The methods' agreement is therefore also counted without it. A search with twice the effort and another seed led DFT to a highest saddle or a product over 0.1 eV lower in 8 of 28 repeated cases (by up to 1.19 eV), and to another sort of outcome in 3. On bare oxides alone, it found a lower one in 4 of 7. "], "members": [{"member": "Br", "note": "F* + BBr₃ → Br* + BFBr₂. B goes to a terminal F of the same Hf atom. Its rise runs up to a product that has a lower form."}, {"member": "CH₃", "note": "F* + B(CH₃)₃ → CH₃* + BF(CH₃)₂. B goes to a terminal F of the same Hf atom. In r²SCAN+rVV10 this path's own products lie 0.6 eV above the saddle. Its own record lists a doubt.", "r²SCAN+rVV10": 1.2, "HSE06-D3(BJ)": 1.15, "rev-vdW-DF2": 1.14, "RPBE": 1.28, "ωB97M-V": 1.12}, {"member": "Cl", "note": "F* + BCl₃ → Cl* + BFCl₂. B goes to a terminal F of the same Hf atom. Another pose relaxed to a reacted state, so there may be an easier way. In r²SCAN+rVV10 it is the leaving molecule's desorption (with any later settling of the surface), after the exchange, from the most strongly bound state that was found, into which no path was calculated. Along the path alone it's 0.32 eV. Its own record lists a doubt.", "r²SCAN+rVV10": 0.81, "HSE06-D3(BJ)": 0.68, "rev-vdW-DF2": 0.52, "RPBE": 0.66, "ωB97M-V": 0.76}], "agreement": {"margin": 0.03, "all methods but RPBE": {"on_each_member's_sign": {"agree": 2, "disagree": 0}, "on_each_pair's_order": {"agree": 1, "disagree": 0}}, "all methods": {"on_each_member's_sign": {"agree": 2, "disagree": 0}, "on_each_pair's_order": {"agree": 1, "disagree": 0}}, "HSE06-D3(BJ) against r²SCAN+rVV10": {"on_each_member's_sign": {"agree": 2, "disagree": 0}, "on_each_pair's_order": {"agree": 1, "disagree": 0}, "mean_difference": -0.09, "mean_absolute_difference_as_percent_of_the_mean_size": 9.0, "mean_absolute_difference_in_changes_between_members_as_percent_of_their_mean_size": 20.5}, "rev-vdW-DF2 against r²SCAN+rVV10": {"on_each_member's_sign": {"agree": 2, "disagree": 0}, "on_each_pair's_order": {"agree": 1, "disagree": 0}, "mean_difference": -0.175, "mean_absolute_difference_as_percent_of_the_mean_size": 17.4, "mean_absolute_difference_in_changes_between_members_as_percent_of_their_mean_size": 59.0}, "ωB97M-V against r²SCAN+rVV10": {"on_each_member's_sign": {"agree": 2, "disagree": 0}, "on_each_pair's_order": {"agree": 1, "disagree": 0}, "mean_difference": -0.065, "mean_absolute_difference_as_percent_of_the_mean_size": 6.5, "mean_absolute_difference_in_changes_between_members_as_percent_of_their_mean_size": 7.7}, "RPBE against r²SCAN+rVV10": {"on_each_member's_sign": {"agree": 2, "disagree": 0}, "on_each_pair's_order": {"agree": 1, "disagree": 0}, "mean_difference": -0.035, "mean_absolute_difference_as_percent_of_the_mean_size": 11.4, "mean_absolute_difference_in_changes_between_members_as_percent_of_their_mean_size": 59.0}}}, {"quantity": "the saddle's energy from the gas, in eV", "methods_and_checks": ["A model of a step in thermal atomic layer etching. Materials and reagents are varied systematically, so this pair needn't be a known or workable etch. A star marks what is bound to the surface. Each gas is the one written molecule, though some would condense or form dimers, as those of Al and Ga do strongly. Plane-wave PAW DFT on slabs in the DFT code, with no zero-point terms. A learned potential proposed the structures, r²SCAN+rVV10 converged them, and any other method is a single point on those. This sort missed our check against the temperatures at which chlorosilanes begin to exchange Cl for F on fluoride powders, which tests only an order. Over 14 cases, the path's highest point over the free reagent in r²SCAN+rVV10 put 16 of 22 like pairs (73%) in the measured order, where the mark was 75% and chance gives 50%. No other reagent or sort of surface was tested. Si(CH₃)₄, which doesn't react, lay above SiCl₄ on 5 of the 5 fluorides that have both values, where the mark was 5 of 6. No single step's measured barrier was found. RPBE has no dispersion term, so can put a state that dispersion binds, as it does a large adsorbed molecule, far too high. The methods' agreement is therefore also counted without it. A search with twice the effort and another seed led DFT to a highest saddle or a product over 0.1 eV lower in 8 of 28 repeated cases (by up to 1.19 eV), and to another sort of outcome in 3. On bare oxides alone, it found a lower one in 4 of 7. "], "members": [{"member": "Br", "note": "F* + BBr₃ → Br* + BFBr₂. B goes to a terminal F of the same Hf atom. Its own record lists a doubt.", "r²SCAN+rVV10": -0.39, "HSE06-D3(BJ)": -0.37, "rev-vdW-DF2": -0.21, "RPBE": 0.63, "ωB97M-V": -0.37}, {"member": "CH₃", "note": "F* + B(CH₃)₃ → CH₃* + BF(CH₃)₂. B goes to a terminal F of the same Hf atom. In r²SCAN+rVV10 this path's own products lie 0.6 eV above the saddle. Its own record lists a doubt.", "r²SCAN+rVV10": 0.12, "HSE06-D3(BJ)": 0.24, "rev-vdW-DF2": 0.36, "RPBE": 1.28, "ωB97M-V": 0.16}, {"member": "Cl", "note": "F* + BCl₃ → Cl* + BFCl₂. B goes to a terminal F of the same Hf atom. Another pose relaxed to a reacted state, so there may be an easier way. Its own record lists a doubt.", "r²SCAN+rVV10": -0.42, "HSE06-D3(BJ)": -0.31, "rev-vdW-DF2": -0.21, "RPBE": 0.66, "ωB97M-V": -0.38}], "agreement": {"margin": 0.03, "all methods but RPBE": {"on_each_member's_sign": {"agree": 3, "disagree": 0}, "on_each_pair's_order": {"agree": 2, "disagree": 0, "too_close_to_tell": 1}}, "all methods": {"on_each_member's_sign": {"agree": 1, "disagree": 2}, "on_each_pair's_order": {"agree": 2, "disagree": 0, "too_close_to_tell": 1}}, "HSE06-D3(BJ) against r²SCAN+rVV10": {"on_each_member's_sign": {"agree": 3, "disagree": 0}, "on_each_pair's_order": {"agree": 2, "disagree": 0, "too_close_to_tell": 1}, "mean_difference": 0.0833, "mean_absolute_difference_as_percent_of_the_mean_size": 26.9, "mean_absolute_difference_in_changes_between_members_as_percent_of_their_mean_size": 18.5}, "rev-vdW-DF2 against r²SCAN+rVV10": {"on_each_member's_sign": {"agree": 3, "disagree": 0}, "on_each_pair's_order": {"agree": 2, "disagree": 0, "too_close_to_tell": 1}, "mean_difference": 0.21, "mean_absolute_difference_as_percent_of_the_mean_size": 67.7, "mean_absolute_difference_in_changes_between_members_as_percent_of_their_mean_size": 11.1}, "ωB97M-V against r²SCAN+rVV10": {"on_each_member's_sign": {"agree": 3, "disagree": 0}, "on_each_pair's_order": {"agree": 2, "disagree": 0, "too_close_to_tell": 1}, "mean_difference": 0.0333, "mean_absolute_difference_as_percent_of_the_mean_size": 10.8, "mean_absolute_difference_in_changes_between_members_as_percent_of_their_mean_size": 3.7}, "RPBE against r²SCAN+rVV10": {"on_each_member's_sign": {"agree": 1, "disagree": 2}, "on_each_pair's_order": {"agree": 2, "disagree": 0, "too_close_to_tell": 1}, "mean_difference": 1.09, "mean_absolute_difference_as_percent_of_the_mean_size": 350.5, "mean_absolute_difference_in_changes_between_members_as_percent_of_their_mean_size": 25.9}}}, {"quantity": "the adsorption energy, in eV", "methods_and_checks": ["A model of a step in thermal atomic layer etching. Materials and reagents are varied systematically, so this pair needn't be a known or workable etch. A star marks what is bound to the surface. Each gas is the one written molecule, though some would condense or form dimers, as those of Al and Ga do strongly. Plane-wave PAW DFT on slabs in the DFT code, with no zero-point terms. A learned potential proposed the structures, r²SCAN+rVV10 converged them, and any other method is a single point on those. This sort missed our check against the temperatures at which chlorosilanes begin to exchange Cl for F on fluoride powders, which tests only an order. Over 14 cases, the path's highest point over the free reagent in r²SCAN+rVV10 put 16 of 22 like pairs (73%) in the measured order, where the mark was 75% and chance gives 50%. No other reagent or sort of surface was tested. Si(CH₃)₄, which doesn't react, lay above SiCl₄ on 5 of the 5 fluorides that have both values, where the mark was 5 of 6. No single step's measured barrier was found. RPBE has no dispersion term, so can put a state that dispersion binds, as it does a large adsorbed molecule, far too high. The methods' agreement is therefore also counted without it. A search with twice the effort and another seed led DFT to a highest saddle or a product over 0.1 eV lower in 8 of 28 repeated cases (by up to 1.19 eV), and to another sort of outcome in 3. On bare oxides alone, it found a lower one in 4 of 7. "], "members": [{"member": "Br", "note": "F* + BBr₃ → Br* + BFBr₂. The gas is bound as an adduct, by its B to the surface's F. Its own record lists a doubt.", "r²SCAN+rVV10": -0.72, "HSE06-D3(BJ)": -0.69, "rev-vdW-DF2": -0.45, "RPBE": 0.57, "ωB97M-V": -0.69}, {"member": "CH₃", "note": "F* + B(CH₃)₃ → CH₃* + BF(CH₃)₂. Its own record lists a doubt.", "r²SCAN+rVV10": -0.44, "HSE06-D3(BJ)": -0.45, "rev-vdW-DF2": -0.38, "RPBE": 0.13, "ωB97M-V": -0.42}, {"member": "Cl", "note": "F* + BCl₃ → Cl* + BFCl₂. The gas is bound as an adduct, by its B to the surface's F. A ligand has all but passed to the surface. Its own record lists a doubt.", "r²SCAN+rVV10": -0.68, "HSE06-D3(BJ)": -0.61, "rev-vdW-DF2": -0.43, "RPBE": 0.47, "ωB97M-V": -0.65}], "agreement": {"margin": 0.03, "all methods but RPBE": {"on_each_member's_sign": {"agree": 3, "disagree": 0}, "on_each_pair's_order": {"agree": 2, "disagree": 0, "too_close_to_tell": 1}}, "all methods": {"on_each_member's_sign": {"agree": 0, "disagree": 3}, "on_each_pair's_order": {"agree": 0, "disagree": 3}}, "HSE06-D3(BJ) against r²SCAN+rVV10": {"on_each_member's_sign": {"agree": 3, "disagree": 0}, "on_each_pair's_order": {"agree": 3, "disagree": 0}, "mean_difference": 0.03, "mean_absolute_difference_as_percent_of_the_mean_size": 6.0, "mean_absolute_difference_in_changes_between_members_as_percent_of_their_mean_size": 28.6}, "rev-vdW-DF2 against r²SCAN+rVV10": {"on_each_member's_sign": {"agree": 3, "disagree": 0}, "on_each_pair's_order": {"agree": 2, "disagree": 0, "too_close_to_tell": 1}, "mean_difference": 0.193, "mean_absolute_difference_as_percent_of_the_mean_size": 31.5, "mean_absolute_difference_in_changes_between_members_as_percent_of_their_mean_size": 75.0}, "ωB97M-V against r²SCAN+rVV10": {"on_each_member's_sign": {"agree": 3, "disagree": 0}, "on_each_pair's_order": {"agree": 3, "disagree": 0}, "mean_difference": 0.0267, "mean_absolute_difference_as_percent_of_the_mean_size": 4.3, "mean_absolute_difference_in_changes_between_members_as_percent_of_their_mean_size": 3.6}, "RPBE against r²SCAN+rVV10": {"on_each_member's_sign": {"agree": 0, "disagree": 3}, "on_each_pair's_order": {"agree": 0, "disagree": 3}, "mean_difference": 1.0, "mean_absolute_difference_as_percent_of_the_mean_size": 163.6, "mean_absolute_difference_in_changes_between_members_as_percent_of_their_mean_size": 257.1}}}, {"quantity": "the reaction energy, in eV", "methods_and_checks": ["A model of a step in thermal atomic layer etching. Materials and reagents are varied systematically, so this pair needn't be a known or workable etch. A star marks what is bound to the surface. Each gas is the one written molecule, though some would condense or form dimers, as those of Al and Ga do strongly. Plane-wave PAW DFT on slabs in the DFT code, with no zero-point terms. A learned potential proposed the structures, r²SCAN+rVV10 converged them, and any other method is a single point on those. This sort missed our check against the temperatures at which chlorosilanes begin to exchange Cl for F on fluoride powders, which tests only an order. Over 14 cases, the path's highest point over the free reagent in r²SCAN+rVV10 put 16 of 22 like pairs (73%) in the measured order, where the mark was 75% and chance gives 50%. No other reagent or sort of surface was tested. Si(CH₃)₄, which doesn't react, lay above SiCl₄ on 5 of the 5 fluorides that have both values, where the mark was 5 of 6. No single step's measured barrier was found. RPBE has no dispersion term, so can put a state that dispersion binds, as it does a large adsorbed molecule, far too high. The methods' agreement is therefore also counted without it. A search with twice the effort and another seed led DFT to a highest saddle or a product over 0.1 eV lower in 8 of 28 repeated cases (by up to 1.19 eV), and to another sort of outcome in 3. On bare oxides alone, it found a lower one in 4 of 7. "], "members": [{"member": "Br", "note": "F* + BBr₃ → Br* + BFBr₂. The surface after is in the lowest form that was found with the ligand on that atom, and not the path's own. r²SCAN+rVV10 chose that product, and in RPBE the path's own is lower. Its own record lists a doubt.", "r²SCAN+rVV10": -0.52, "rev-vdW-DF2": -0.42, "RPBE": -0.24, "HSE06-D3(BJ)": -0.54, "ωB97M-V": -0.54}, {"member": "CH₃", "note": "F* + B(CH₃)₃ → CH₃* + BF(CH₃)₂. Its own record lists a doubt.", "r²SCAN+rVV10": 0.76, "HSE06-D3(BJ)": 0.7, "rev-vdW-DF2": 0.76, "RPBE": 0.85, "ωB97M-V": 0.7}, {"member": "Cl", "note": "F* + BCl₃ → Cl* + BFCl₂. Its own record lists a doubt.", "r²SCAN+rVV10": -0.42, "HSE06-D3(BJ)": -0.44, "rev-vdW-DF2": -0.34, "RPBE": -0.21, "ωB97M-V": -0.44}], "agreement": {"margin": 0.03, "all methods but RPBE": {"on_each_member's_sign": {"agree": 3, "disagree": 0}, "on_each_pair's_order": {"agree": 3, "disagree": 0}}, "all methods": {"on_each_member's_sign": {"agree": 3, "disagree": 0}, "on_each_pair's_order": {"agree": 2, "disagree": 0, "too_close_to_tell": 1}}, "rev-vdW-DF2 against r²SCAN+rVV10": {"on_each_member's_sign": {"agree": 3, "disagree": 0}, "on_each_pair's_order": {"agree": 3, "disagree": 0}, "mean_difference": 0.06, "mean_absolute_difference_as_percent_of_the_mean_size": 10.6, "mean_absolute_difference_in_changes_between_members_as_percent_of_their_mean_size": 7.8}, "HSE06-D3(BJ) against r²SCAN+rVV10": {"on_each_member's_sign": {"agree": 3, "disagree": 0}, "on_each_pair's_order": {"agree": 3, "disagree": 0}, "mean_difference": -0.0333, "mean_absolute_difference_as_percent_of_the_mean_size": 5.9, "mean_absolute_difference_in_changes_between_members_as_percent_of_their_mean_size": 3.1}, "ωB97M-V against r²SCAN+rVV10": {"on_each_member's_sign": {"agree": 3, "disagree": 0}, "on_each_pair's_order": {"agree": 3, "disagree": 0}, "mean_difference": -0.0333, "mean_absolute_difference_as_percent_of_the_mean_size": 5.9, "mean_absolute_difference_in_changes_between_members_as_percent_of_their_mean_size": 3.1}, "RPBE against r²SCAN+rVV10": {"on_each_member's_sign": {"agree": 3, "disagree": 0}, "on_each_pair's_order": {"agree": 2, "disagree": 0, "too_close_to_tell": 1}, "mean_difference": 0.193, "mean_absolute_difference_as_percent_of_the_mean_size": 34.1, "mean_absolute_difference_in_changes_between_members_as_percent_of_their_mean_size": 14.8}}}]}